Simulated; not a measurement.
{"material": "amorphous SiO₂/largely crystalline HfO₂ with an oxide layer of 50% Ag and 50% Ge", "family": "dipole layers between amorphous silica and largely crystalline hafnia", "design": {"dopant": "Ag", "codopant": "Ge", "share": 50}, "added_cations_1e14_per_cm2": {"Ag": 3.63, "Ge": 3.63}, "method": "Learned potentials made this structure. NEP89 quenched the two films, and PET-MAD relaxed them, and then, with every mass set to 25 u, melted the middle of the stack at 5000 K, held it at 3200 K for 4.5 ps, cooled it to 1400 K in 9 ps and then to 100 K, and relaxed it. r²SCAN at 500 eV (PAW, Γ point, dipole correction) then relaxed it for up to 12 steps, towards 0.12 eV/Å. Atoms tagged 0 stayed where the potentials put them, and those tagged 2 moved as one body. The undoped stacks' and crystalline oxides' values were calculated beforehand in the DFT code, with the same PAW files. A threshold shift is the vacuum step of a blank, which is the same stack with a layer of HfO₂, less this stack's.", "check_against_measurements": "This method missed its check: for six elements, differences between mean shifts were 0.32 V off, where 0.25 was allowed and predicting no change gives 0.44. That supports a large change's direction, and not its size. The other quantities are unchecked. No measured shift was compared for Ag. No measured shift was compared for Ge.", "limits": "There is no silicon channel, gate metal or fixed charge, and the layer was put at the interface by hand. The potentials have no explicit long-range electrostatics. PET-MAD's energies favour large dipoles more than r²SCAN's do, so it probably exaggerates differences between layers. The slab's free faces can set its gap. The melt's height is fixed by an assumed volume for each oxide, which the added thickness mostly repeats.", "note": "This is one small glass. Its step scatters from glass to glass by 0.6 to 1.2 V, depending on the layer, so only the mean of many is a prediction. A state's shares are as the DFT code divides it among the atoms, and another division would give other shares.", "zero_of_the_shifts": "The blank only adds HfO₂ to HfO₂, which should shift nothing, yet its vacuum step lies 0.26 ± 0.05 V from that of the stack with no layer, for an unknown cause. So the zero of these shifts is unsure by about that much, and those from the blank were mostly more negative than the measured ones.", "threshold_shift_of_all_cells_V": {"mean": -0.768, "standard_error": 0.079, "cells": 123, "mean_from_the_stack_with_no_layer": -0.512}, "r2SCAN": {"vacuum_step_hafnia_less_silica_eV": -1.901, "slab_gap_eV": 2.606, "highest_filled_state_shares": {"O": 0.38, "Si": 0.01, "Hf": 0.01, "Ge": 0.0, "Ag": 0.59}, "lowest_empty_state_shares": {"O": 0.42, "Si": 0.02, "Hf": 0.05, "Ge": 0.03, "Ag": 0.48}, "threshold_shift_V": 0.479, "largest_force_left_eV_per_angstrom": 0.107, "dopants": {"Ag": {"effective_coordination_number": 2.64, "oxygen_bond_angstrom": 2.282, "share_of_its_oxygens_on_Si": 0.4, "share_of_its_oxygens_on_Hf": 0.7}, "Ge": {"effective_coordination_number": 4.17, "oxygen_bond_angstrom": 1.785, "share_of_its_oxygens_on_Si": 0.19, "share_of_its_oxygens_on_Hf": 0.81}}, "Si_O_Si_bridges": 45, "oxygens_on_one_Si": 6, "O_O_bonds": 0}, "structure_from_the_learned_potentials": {"cell_angstrom": [10.5, 10.5, 29.0], "elements": "O O Si O O O O O O Si Si O Si Si Si O O O Si O O O Si O O O Si Si O O Si O O O Si O Si O O Si O O O O O Si O Si O Si Si O O Si Si Si O O O O O Si O O O O Si Si O O O O Hf Hf O Hf O O Hf O Hf O O Hf Hf O Hf O Hf O O O O O O Hf O O O O O Hf O Hf O O Hf Hf O O Hf O O O O O O O O O Hf O O O O Hf O O Hf Hf Hf O O Hf O Hf Hf O O O O O Hf O O Ge O O Ag Ge Ge Ag O O O Ag O Ag O Ge O O", "tags": "100001000111110101000100000111101001000111011101100111001001000100101010111212121111222121222211111122111121212122212122121122121111222222221122111111111111111111", "positions_angstrom": [[5.049, 4.049, 10.284], [2.27, 1.735, 8.542], [4.449, 5.534, 6.344], [8.019, 7.15, 5.352], [8.524, 3.012, 6.576], [10.195, 5.312, 10.545], [5.318, 6.712, 5.603], [0.569, 9.319, 8.792], [6.514, 10.289, 7.842], [3.028, 0.787, 9.622], [2.043, 8.197, 11.959], [5.727, 8.703, 9.829], [1.682, 2.01, 11.738], [0.664, 10.464, 13.764], [6.81, 8.898, 8.659], [8.193, 2.656, 13.631], [5.598, 1.404, 5.979], [8.326, 9.039, 9.284], [6.651, 0.181, 6.244], [6.735, 7.722, 7.549], [9.37, 0.597, 7.995], [1.087, 9.316, 12.66], [8.494, 4.187, 7.689], [1.124, 5.967, 8.467], [9.398, 8.479, 7.043], [2.342, 7.92, 7.321], [1.857, 1.486, 6.954], [9.78, 3.745, 10.357], [4.441, 1.361, 10.174], [6.613, 7.664, 16.676], [7.357, 3.285, 12.396], [7.057, 4.287, 8.389], [4.169, 4.986, 12.967], [2.818, 5.676, 6.25], [5.484, 4.293, 8.734], [4.117, 9.66, 14.497], [4.62, 2.615, 6.477], [8.17, 0.663, 5.807], [8.886, 5.684, 7.273], [5.139, 8.324, 11.284], [1.223, 7.557, 10.689], [5.434, 6.722, 11.483], [1.88, 10.378, 6.722], [3.537, 8.652, 11.444], [0.484, 2.851, 11.022], [1.101, 6.032, 10.136], [4.791, 5.529, 7.94], [2.59, 5.383, 12.677], [5.956, 9.064, 12.463], [1.972, 9.331, 7.956], [1.638, 6.504, 7.001], [8.376, 3.402, 11.119], [1.266, 1.416, 13.199], [5.573, 5.804, 12.814], [9.27, 1.555, 6.672], [6.573, 7.714, 5.93], [2.232, 5.248, 11.06], [0.367, 1.914, 6.395], [4.869, 4.063, 5.744], [5.974, 2.452, 12.053], [4.868, 2.918, 8.078], [9.285, 6.987, 6.39], [3.149, 9.836, 8.947], [6.835, 4.784, 12.786], [9.59, 3.572, 8.717], [6.321, 9.27, 5.457], [4.65, 2.677, 11.117], [9.541, 9.507, 8.299], [1.988, 0.703, 10.851], [3.066, 2.214, 6.157], [3.158, 2.777, 11.854], [0.346, 6.641, 5.999], [4.893, 4.4, 19.417], [8.422, 4.2, 19.501], [10.015, 0.561, 19.814], [3.105, 0.815, 22.111], [6.631, 0.321, 19.942], [8.355, 9.907, 21.632], [4.728, 9.831, 19.594], [6.603, 7.502, 23.646], [10.386, 1.906, 18.03], [1.256, 8.155, 18.155], [3.441, 8.747, 16.907], [6.553, 1.753, 17.931], [10.104, 6.063, 22.122], [3.101, 4.689, 23.596], [8.358, 3.398, 23.219], [3.132, 5.857, 19.924], [4.856, 8.65, 23.216], [5.209, 8.035, 18.969], [1.356, 7.179, 21.83], [4.853, 1.933, 21.826], [4.855, 7.181, 21.828], [3.102, 9.939, 23.579], [4.943, 5.82, 17.844], [8.424, 9.719, 19.584], [1.524, 3.084, 17.789], [1.409, 0.512, 18.016], [8.425, 2.453, 18.317], [10.069, 8.537, 19.823], [10.103, 7.501, 23.645], [3.105, 6.062, 22.122], [3.104, 0.641, 19.947], [1.46, 4.464, 19.443], [4.875, 3.06, 17.678], [10.295, 3.291, 19.614], [6.604, 6.065, 22.119], [3.16, 1.812, 18.152], [10.108, 2.248, 23.639], [4.897, 0.516, 18.017], [8.355, 8.653, 23.217], [2.334, 6.974, 13.014], [8.36, 4.657, 21.639], [1.359, 1.933, 21.82], [1.35, 9.904, 21.632], [7.948, 10.3, 17.666], [6.607, 9.945, 23.588], [3.018, 8.629, 19.837], [4.86, 9.906, 21.633], [10.109, 4.691, 23.597], [1.275, 9.665, 19.508], [3.105, 2.245, 23.646], [8.536, 5.4, 17.886], [5.697, 6.701, 14.154], [4.85, 4.655, 21.64], [4.854, 3.398, 23.221], [6.592, 5.774, 19.849], [6.605, 4.692, 23.59], [10.013, 7.061, 18.353], [3.109, 7.295, 18.33], [5.782, 8.689, 14.365], [7.941, 7.84, 18.903], [8.353, 7.182, 21.828], [10.107, 0.814, 22.113], [6.605, 2.251, 23.642], [1.355, 8.648, 23.217], [6.605, 0.816, 22.114], [3.107, 7.499, 23.648], [10.104, 9.943, 23.587], [8.356, 1.932, 21.826], [10.144, 5.769, 19.984], [3.186, 3.307, 19.652], [1.357, 3.397, 23.218], [1.355, 4.653, 21.637], [9.456, 8.048, 16.651], [2.996, 10.015, 15.781], [1.43, 5.781, 17.853], [1.747, 4.517, 13.757], [4.519, 4.672, 15.857], [7.948, 8.862, 16.565], [8.664, 1.527, 14.938], [1.57, 5.211, 15.797], [7.388, 9.6, 15.08], [3.218, 1.24, 16.141], [9.568, 0.255, 14.009], [2.572, 2.789, 14.816], [1.353, 10.008, 15.151], [7.831, 4.161, 16.184], [7.174, 1.873, 15.942], [6.447, 6.923, 18.365], [6.527, 3.212, 19.576], [9.916, 2.055, 16.05]]}, "structure_after_r2SCAN": {"cell_angstrom": [10.5, 10.5, 29.0], "elements": "O O Si O O O O O O Si Si O Si Si Si O O O Si O O O Si O O O Si Si O O Si O O O Si O Si O O Si O O O O O Si O Si O Si Si O O Si Si Si O O O O O Si O O O O Si Si O O O O Hf Hf O Hf O O Hf O Hf O O Hf Hf O Hf O Hf O O O O O O Hf O O O O O Hf O Hf O O Hf Hf O O Hf O O O O O O O O O Hf O O O O Hf O O Hf Hf Hf O O Hf O Hf Hf O O O O O Hf O O Ge O O Ag Ge Ge Ag O O O Ag O Ag O Ge O O", "tags": "100001000111110101000100000111101001000111011101100111001001000100101010111212121111222121222211111122111121212122212122121122121111222222221122111111111111111111", "positions_angstrom": [[5.047, 4.06, 10.275], [2.27, 1.735, 8.542], [4.449, 5.534, 6.344], [8.019, 7.15, 5.352], [8.524, 3.012, 6.576], [10.2, 5.376, 10.538], [5.318, 6.712, 5.603], [0.569, 9.319, 8.792], [6.514, 10.289, 7.842], [3.03, 0.786, 9.619], [2.075, 8.258, 11.916], [5.738, 8.714, 9.831], [1.653, 2.064, 11.669], [0.727, 10.539, 13.717], [6.81, 8.898, 8.659], [8.373, 2.714, 13.352], [5.598, 1.404, 5.979], [8.327, 9.036, 9.278], [6.651, 0.181, 6.244], [6.735, 7.722, 7.549], [9.37, 0.597, 7.995], [1.114, 9.359, 12.644], [8.494, 4.187, 7.689], [1.124, 5.967, 8.467], [9.398, 8.479, 7.043], [2.342, 7.92, 7.321], [1.857, 1.486, 6.954], [9.757, 3.82, 10.335], [4.441, 1.356, 10.18], [6.92, 7.94, 16.295], [7.342, 3.372, 12.301], [7.057, 4.287, 8.389], [4.135, 4.995, 12.912], [2.818, 5.676, 6.25], [5.484, 4.293, 8.734], [4.188, 10.04, 13.978], [4.62, 2.615, 6.477], [8.17, 0.663, 5.807], [8.886, 5.684, 7.273], [5.158, 8.327, 11.285], [1.225, 7.608, 10.67], [5.385, 6.706, 11.431], [1.88, 10.378, 6.722], [3.562, 8.708, 11.402], [0.437, 2.897, 10.991], [1.1, 6.087, 10.108], [4.791, 5.529, 7.94], [2.584, 5.44, 12.554], [6.018, 8.944, 12.49], [1.972, 9.331, 7.956], [1.638, 6.504, 7.001], [8.289, 3.578, 10.992], [1.241, 1.496, 13.131], [5.526, 5.853, 12.796], [9.27, 1.555, 6.672], [6.573, 7.714, 5.93], [2.28, 5.307, 10.943], [0.367, 1.914, 6.395], [4.869, 4.063, 5.744], [5.968, 2.499, 12.041], [4.868, 2.918, 8.078], [9.285, 6.987, 6.39], [3.149, 9.836, 8.947], [6.799, 4.83, 12.832], [9.59, 3.572, 8.717], [6.321, 9.27, 5.457], [4.643, 2.689, 11.097], [9.541, 9.507, 8.299], [1.96, 0.731, 10.822], [3.066, 2.214, 6.157], [3.131, 2.822, 11.783], [0.346, 6.641, 5.999], [5.157, 4.795, 19.042], [8.716, 4.602, 19.112], [10.307, 0.938, 19.433], [3.41, 1.225, 21.705], [6.946, 0.723, 19.52], [8.66, 10.317, 21.226], [5.039, 10.22, 19.205], [6.909, 7.912, 23.24], [10.649, 2.288, 17.687], [1.624, 8.581, 17.665], [3.97, 8.928, 16.287], [6.814, 2.141, 17.66], [10.41, 6.473, 21.716], [3.406, 5.098, 23.19], [8.664, 3.808, 22.813], [3.419, 6.266, 19.528], [5.162, 9.06, 22.81], [5.526, 8.438, 18.564], [1.662, 7.589, 21.424], [5.159, 2.343, 21.42], [5.161, 7.591, 21.422], [3.408, 10.349, 23.173], [5.205, 6.207, 17.494], [8.734, 10.075, 19.174], [1.793, 3.472, 17.424], [1.692, 0.914, 17.664], [8.699, 2.836, 17.997], [10.395, 8.916, 19.345], [10.409, 7.911, 23.239], [3.41, 6.472, 21.716], [3.417, 1.033, 19.565], [1.73, 4.853, 19.068], [5.137, 3.434, 17.343], [10.58, 3.684, 19.265], [6.909, 6.475, 21.713], [3.431, 2.191, 17.789], [10.414, 2.658, 23.233], [5.173, 0.878, 17.631], [8.66, 9.062, 22.811], [2.383, 7.023, 12.948], [8.665, 5.067, 21.233], [1.664, 2.342, 21.414], [1.656, 10.314, 21.226], [8.323, 10.649, 17.25], [6.912, 10.354, 23.182], [3.337, 9.03, 19.376], [5.166, 10.315, 21.227], [10.415, 5.101, 23.191], [1.582, 10.04, 19.096], [3.41, 2.655, 23.24], [8.9, 5.752, 17.476], [5.562, 6.765, 14.135], [5.156, 5.065, 21.234], [5.16, 3.808, 22.815], [6.905, 6.164, 19.452], [6.911, 5.101, 23.184], [10.349, 7.436, 17.886], [3.431, 7.651, 17.914], [5.685, 8.807, 14.422], [8.236, 8.209, 18.51], [8.659, 7.592, 21.422], [10.412, 1.223, 21.706], [6.91, 2.661, 23.236], [1.66, 9.058, 22.811], [6.91, 1.226, 21.708], [3.413, 7.909, 23.242], [10.41, 10.352, 23.181], [8.662, 2.342, 21.42], [10.446, 6.186, 19.576], [3.456, 3.706, 19.291], [1.663, 3.807, 22.812], [1.66, 5.063, 21.231], [9.704, 8.389, 16.201], [3.23, 10.306, 15.39], [1.699, 6.178, 17.482], [1.623, 4.589, 13.527], [4.677, 4.892, 15.534], [8.203, 9.226, 16.122], [8.828, 1.757, 14.752], [1.635, 5.433, 15.487], [7.297, 9.938, 14.813], [3.481, 1.5, 15.827], [9.646, 0.29, 14.077], [2.666, 2.998, 14.583], [1.518, 10.176, 15.078], [7.975, 4.555, 15.817], [7.374, 2.244, 15.704], [6.739, 7.296, 17.991], [6.799, 3.622, 19.239], [10.138, 2.396, 15.731]]}, "run_times": ["melt and quench of 2 cells with the learned potential PET-MAD, 64 runs (162 atoms): 2,078 to 6,622 s each on 4 vCPUs (AMD EPYC, Intel Xeon).", "r²SCAN relaxation, 127 runs (162 atoms): 109 to 910 s each on 16 vCPUs (AMD EPYC, Intel Xeon).", "HSE06 single point, 3 runs (162 atoms): 580 to 706 s each on 16 vCPUs (AMD EPYC)."]}